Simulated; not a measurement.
{"formula": "Co10Ge3O16", "space_group": "R-3m", "property": "lattice thermal conductivity", "of": {"temperature_K": 300}, "method": {"name": "the phonons' Boltzmann equation with three-phonon, four-phonon and isotope scattering but none by spins, and wave-like tunnelling between branches, on forces from r²SCAN+U", "program": "The DFT code, phono3py 4.13 and FourPhonon 1.3, with our own scripts for the force constants", "known_error": "In our test of r²SCAN near 300 K on 44 crystals that are bonded in three dimensions, it lay typically 13% above single crystals' measured values and 50% above polycrystals', and one in ten was off by a factor of 2. None of those was a metal or a magnet, or held hydrogen."}, "notes": ["The conductivity is a mean over directions, for the perfect lattice as it is at 0 K, whether or not that survives to this temperature.", "The force constants were fitted to the forces in 50 randomly displaced supercells, with Born charges found by perturbation theory with PBEsol+U, on the crystal as relaxed in that, with a U of 3.32 eV on Co.", "The strongest bonds set the cubic forces' share, which says little of a loosely held atom.", "The carriers' medians are weighted by the heat that each mode carries, and that of the free path needn't be the product of the other two. These medians follow whichever modes still carry the heat, so more scattering can raise them.", "Branches are counted from the lowest at each wavevector.", "The phonons' mesh has 225 wavevectors, and a listed mode's share of the heat is that of all its equivalent wavevectors together. The modes nearest Γ also stand for the longer waves that the mesh misses, so their shares, and those of the lowest frequencies, depend on the mesh.", "Tunnelling between branches is in the conductivity, and is left out of the shares of the heat and of the medians.", "An element's sites are numbered in the order in which the structure lists them.", "The heat capacity and the diffusivity too are the vibrations' alone.", "Wavevectors q are in the reciprocal axes of the conventional cell.", "The remaining notes are on the crystal's structure and ground state.", "In our tests on oxides, the gap in r²SCAN with a U missed measured ones by 0.5 eV on average, and was about as often too wide as too narrow.", "r²SCAN+U can choose the wrong magnetic order, or give one to a crystal that really has none."], "caution": "Some of these results are doubtful; see the notes after them.", "structure": {"cell": {"a": 5.961, "c": 28.994}, "sites": [["Co", "3a", 0, 0, 0], ["Co", "9d", 0.5, 0, 0.5], ["Co", "18h", 0.1633, 0.8367, 0.5853], ["Ge", "3b", 0, 0, 0.5], ["Ge", "6c", 0, 0, 0.311], ["O", "6c", 0, 0, 0.1236], ["O", "6c", 0, 0, 0.3727], ["O", "18h", 0.1496, 0.8504, 0.4622], ["O", "18h", 0.1639, 0.8361, 0.7079]], "relaxed_in": "r²SCAN+U (U = 2.3 eV on Co)", "starting_structure": "a measured one from the Crystallography Open Database"}, "values": {"conductivity_W_per_m_K": 9.8, "conductivity_by_axis_W_per_m_K": {"a": 9.7, "b": 9.7, "c": 10}, "isotopically_pure_conductivity_W_per_m_K": 9.9, "conductivity_in_100_nm_grains_W_per_m_K": 5.9, "conductivity_by_axis_within_one_100_nm_grain_W_per_m_K": {"a": 6.1, "b": 6.1, "c": 5.7}, "frequency_below_which_heat_is_carried_in_100_nm_grains_cm-1": {"50%": 91, "90%": 197}, "percent_of_heat_by_the_lowest_three_branches_in_100_nm_grains": 61, "lattice_thermal_diffusivity_mm2_per_s": 3.1, "isochoric_heat_capacity_MJ_per_m3_K": 3.15, "heat_carriers": {"median_free_path_nm": 64, "median_speed_km_per_s": 3.5, "median_lifetime_ps": 16, "percent_of_heat_capacity_that_carries_half_the_heat": 0.58}, "frequency_below_which_heat_is_carried_cm-1": {"50%": 82, "90%": 155}, "percent_of_heat_by_frequency_cm-1": {"0 to 50": 23, "50 to 75": 21, "75 to 100": 31, "100 to 125": 11, "125 to 150": 4, "150 to 175": 4, "175 to 200": 2, "200 to 225": 1, "over 225": 4}, "percent_of_heat_by_branch": {"1": 20, "2": 27, "3": 27, "4": 8, "5": 4, "6": 1, "7 to 87": 14}, "modes_that_carry_the_most_heat": [{"branch": 3, "at": "q = (0, 1/5, 1/3)", "equivalent_wavevectors": 6, "frequency_cm-1": 93, "speed_km_per_s": 6.6, "lifetime_ps": 19, "percent_of_heat": 6.6}, {"branch": 3, "at": "q = (0, 0, 1/3)", "equivalent_wavevectors": 2, "frequency_cm-1": 27, "speed_km_per_s": 7.0, "lifetime_ps": 180, "percent_of_heat": 5.7}, {"branch": 3, "at": "q = (1/5, 0, 0)", "equivalent_wavevectors": 6, "frequency_cm-1": 89, "speed_km_per_s": 6.6, "lifetime_ps": 14, "percent_of_heat": 5.2}, {"branch": 1, "at": "q = (1/5, 0, 2/3)", "equivalent_wavevectors": 6, "frequency_cm-1": 54, "speed_km_per_s": 3.5, "lifetime_ps": 50, "percent_of_heat": 4.0}, {"branch": 2, "at": "q = (1/5, 0, 1/3)", "equivalent_wavevectors": 6, "frequency_cm-1": 49, "speed_km_per_s": 3.5, "lifetime_ps": 36, "percent_of_heat": 3.6}, {"branch": 2, "at": "q = (1/5, 0, 2/3)", "equivalent_wavevectors": 6, "frequency_cm-1": 55, "speed_km_per_s": 3.5, "lifetime_ps": 43, "percent_of_heat": 3.5}, {"branch": 1, "at": "q = (1/5, 0, 1/3)", "equivalent_wavevectors": 6, "frequency_cm-1": 49, "speed_km_per_s": 3.6, "lifetime_ps": 29, "percent_of_heat": 3.0}, {"branch": 3, "at": "q = (1/5, 0, 1/3)", "equivalent_wavevectors": 6, "frequency_cm-1": 92, "speed_km_per_s": 6.5, "lifetime_ps": 8.2, "percent_of_heat": 2.8}], "heat_capacity_weighted_anharmonic_linewidth_percent_of_frequency": 2.1, "cubic_forces_at_classical_thermal_displacements_percent_of_harmonic": 16, "four_phonon_percent_of_heat_carrying_phonons_scattering": 5, "tunnelling_percent_of_conductivity": 7}, "ground_state": {"method": "r²SCAN+U", "program": "dft", "energy_above_hull_meV_per_atom": 0, "magnetic_order": "ferrimagnetic"}, "notes_on_the_results": {"notes": ["Those differ slightly, which adds to the error of any difference between the runs, and can by itself fail a check.", "The forces are those of the ferrimagnetic state that was calculated, at 0 K. Its spins or orbitals then have less symmetry than the crystal, so the fit averages the force constants over their domains, and misses the harmonic forces by 3.2%. Heat that the spins carry is left out, and so is their scattering of phonons. That scattering would lower the lattice's part, above all where the spins are disordered. In our test at 300 K, MnF₂, MnO and MnTe, and NiO and Fe₂O₃ with a U, came out at 0.7 to 1.4 times their measured conductivities, but Cr₂O₃ at 3.4 times.", "The conductivity would be 5% higher without four-phonon scattering, and unchanged in the relaxation-time approximation.", "Our own correction for the longest sound waves, which phono3py's mesh samples poorly, gives 5% of the conductivity.", "The grains' walls are taken to scatter every phonon. The conductivity in grains includes 0.71 W/(m K) of tunnelling, which was calculated again with the walls' scattering added to the modes' widths. The values by axis within one grain include tunnelling.", "Tunnelling isn't calculated again for the mean values without four-phonon scattering and with one isotope of each element, but is held at 0.70 W/(m K).", "By the fitted force constants, the lowest optical mode at Γ is 104 cm⁻¹, moving the atoms mostly perpendicular to c, with 53% of its kinetic energy on Co (35% on Co2 and 15% on Co1), 28% on Ge (18% on Ge2) and 20% on O; and the lowest mode of the waves that double the cell, at q = (0, 0, 3/2), is 59 cm⁻¹, moving the atoms mostly perpendicular to c, with 61% of its kinetic energy on Co (35% on Co2 and 27% on Co3), 23% on O (16% on O3) and 15% on Ge (14% on Ge1). A mode can be low because its atoms are heavy, so these shares needn't show which atom is held most loosely.", "A separate calculation of its harmonic spectrum, by frozen waves, found no imaginary mode at its own wavevectors."]}, "run_times": {"this_property": ["Drawing of randomly displaced supercells: 3 s on 4 vCPUs (AMD EPYC).", "r²SCAN+U single point, with its SCF unconverged, 13 runs (spin-polarised): from 11 min (87 atoms, 2×2×2 k-mesh) to 29 min (145 atoms, 4 k-points) on 16 vCPUs (AMD EPYC), summing to 4.3 h.", "r²SCAN+U single point, 13 runs (spin-polarised): from 32 min (87 atoms, 2×2×2 k-mesh) to 2.2 h (145 atoms, 4 k-points) on 32 vCPUs, summing to 17 h.", "r²SCAN+U single point (87 atoms, 2 k-points, spin-polarised): 18 min on 16 vCPUs (AMD EPYC).", "r²SCAN+U single point, 39 runs (spin-polarised): from 54 s (87 atoms, 2 k-points) to 24 min (145 atoms, 6 k-points) on 16 vCPUs (AMD EPYC), summing to 4.0 h.", "r²SCAN+U single point (116 atoms, 2 k-points, spin-polarised): 93 s on 32 vCPUs (AMD EPYC).", "PBEsol+U single point, 2 runs (29 atoms, 32 k-points, spin-polarised): 39 to 40 s each on 4 vCPUs (AMD EPYC).", "PBEsol+U search for the lowest filling of the orbitals, 2 runs (29 atoms, 15 k-points, spin-polarised, light settings): 7.3 to 9.6 min each on 4 vCPUs (AMD EPYC).", "PBEsol+U relaxation (29 atoms, 32 k-points, spin-polarised, 6 steps): 62 s on 16 vCPUs (AMD EPYC).", "PBEsol+U single point, 2 runs (29 atoms, 32 k-points, spin-polarised): 37 to 78 s each on 4 vCPUs (AMD EPYC).", "PBEsol+U relaxation, 2 runs (29 atoms, spin-polarised): 47 s (32 k-points, 6 steps) and 84 s (160 k-points, 2 steps) on 16 vCPUs (AMD EPYC).", "PBEsol+U single point with band energies, 2 runs (29 atoms, 160 k-points, spin-polarised): 50 s (bands at 21 k-points) and 73 s (bands at 78 k-points) on 16 vCPUs (AMD EPYC).", "PBEsol+U DFPT permittivity and Born charges with their ground state (29 atoms, 64 k-points, 64-point k-mesh for the field's response in a reduced basis, spin-polarised): 12 min on 16 vCPUs (AMD EPYC).", "phono3py and FourPhonon, phonon Boltzmann transport with three-phonon scattering and randomly sampled four-phonon processes, after a fit of force constants to given forces (29 atoms, 225 three-phonon q-points): 8.7 min on 16 vCPUs (AMD EPYC).", "Together these used 682 vCPU-hours."]}}